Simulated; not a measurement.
{"series": "On CoCl₂(10-14), HL hands one L to one Co atom, and leaves with one of the surface's halogen atoms", "what_changes": "the ligand L", "about": "These values are gathered from the members' own records, and the series may have further members that aren't given here. A pair of members is compared in the methods that have both. The methods disagree on it if two put it in opposite orders, each by more than any stated margin, and it's otherwise too close to tell if one is within that margin. Signs are counted likewise. A percentage is null where the mean size is within the margin. Agreement between methods doesn't show that they're right.", "quantities": [{"quantity": "the barrier from the lowest earlier minimum on the surface to the saddle, in eV", "methods_and_checks": ["A model of a step in thermal atomic layer etching. Materials and reagents are varied systematically, so this pair needn't be a known or workable etch. A star marks what is bound to the surface. Each gas is the one written molecule, though some would condense or form dimers, as those of Al and Ga do strongly. Plane-wave PAW DFT on slabs in the DFT code, with no zero-point terms. A learned potential proposed the structures, r²SCAN+rVV10 converged them, and any other method is a single point on those. This sort missed our check against the temperatures at which chlorosilanes begin to exchange Cl for F on fluoride powders, which tests only an order. Over 14 cases, the path's highest point over the free reagent in r²SCAN+rVV10 put 16 of 22 like pairs (73%) in the measured order, where the mark was 75% and chance gives 50%. No other reagent or sort of surface was tested. Si(CH₃)₄, which doesn't react, lay above SiCl₄ on 5 of the 5 fluorides that have both values, where the mark was 5 of 6. No single step's measured barrier was found. RPBE has no dispersion term, so can put a state that dispersion binds, as it does a large adsorbed molecule, far too high. The methods' agreement is therefore also counted without it. A search with twice the effort and another seed led DFT to a highest saddle or a product over 0.1 eV lower in 8 of 28 repeated cases (by up to 1.19 eV), and to another sort of outcome in 3. On bare oxides alone, it found a lower one in 4 of 7. "], "members": [{"member": "CF₃COO", "note": "Cl* + CF₃COOH → CF₃COO* + HCl. H goes to a bridging Cl of the same Co atom. In r²SCAN+rVV10 this path's own products lie 0.3 eV above the saddle. HSE06-D3(BJ) is less sure here. Its own record lists a doubt.", "r²SCAN+rVV10": 0.86, "HSE06-D3(BJ)": 0.97, "rev-vdW-DF2": 0.84, "RPBE": 1.05, "ωB97M-V": 0.93}, {"member": "HCOO", "note": "Cl* + HCOOH → HCOO* + HCl. H goes to a bridging Cl of the same Co atom. In r²SCAN+rVV10 this path's own products lie 0.3 eV above the saddle. HSE06-D3(BJ) is less sure here. Its own record lists a doubt.", "r²SCAN+rVV10": 0.95, "HSE06-D3(BJ)": 1.07, "rev-vdW-DF2": 0.93, "RPBE": 1.14, "ωB97M-V": 1.02}, {"member": "Me₂amd", "note": "Cl* + H(Me₂amd) → Me₂amd* + HCl. Me₂amd is N,N'-dimethylacetamidinate. H goes to a bridging Cl of the same Co atom. In r²SCAN+rVV10 this path's own products lie 0.6 eV above the saddle. In r²SCAN+rVV10 another proposed path, which wasn't followed, has a saddle 1.1 eV lower. Its path's highest saddle is another motion's."}, {"member": "acac", "note": "Cl* + Hacac → acac* + HCl. acac is acetylacetonate. H goes to a bridging Cl of the same Co atom. In r²SCAN+rVV10 this path's own products lie 0.4 eV above the saddle. Its path's highest saddle is another motion's."}], "agreement": {"margin": 0.03, "all methods but RPBE": {"on_each_member's_sign": {"agree": 2, "disagree": 0}, "on_each_pair's_order": {"agree": 1, "disagree": 0}}, "all methods": {"on_each_member's_sign": {"agree": 2, "disagree": 0}, "on_each_pair's_order": {"agree": 1, "disagree": 0}}, "HSE06-D3(BJ) against r²SCAN+rVV10": {"on_each_member's_sign": {"agree": 2, "disagree": 0}, "on_each_pair's_order": {"agree": 1, "disagree": 0}, "mean_difference": 0.115, "mean_absolute_difference_as_percent_of_the_mean_size": 12.7, "mean_absolute_difference_in_changes_between_members_as_percent_of_their_mean_size": 11.1}, "rev-vdW-DF2 against r²SCAN+rVV10": {"on_each_member's_sign": {"agree": 2, "disagree": 0}, "on_each_pair's_order": {"agree": 1, "disagree": 0}, "mean_difference": -0.02, "mean_absolute_difference_as_percent_of_the_mean_size": 2.2, "mean_absolute_difference_in_changes_between_members_as_percent_of_their_mean_size": 0.0}, "ωB97M-V against r²SCAN+rVV10": {"on_each_member's_sign": {"agree": 2, "disagree": 0}, "on_each_pair's_order": {"agree": 1, "disagree": 0}, "mean_difference": 0.07, "mean_absolute_difference_as_percent_of_the_mean_size": 7.7, "mean_absolute_difference_in_changes_between_members_as_percent_of_their_mean_size": 0.0}, "RPBE against r²SCAN+rVV10": {"on_each_member's_sign": {"agree": 2, "disagree": 0}, "on_each_pair's_order": {"agree": 1, "disagree": 0}, "mean_difference": 0.19, "mean_absolute_difference_as_percent_of_the_mean_size": 21.0, "mean_absolute_difference_in_changes_between_members_as_percent_of_their_mean_size": 0.0}}}, {"quantity": "the saddle's energy from the gas, in eV", "methods_and_checks": ["A model of a step in thermal atomic layer etching. Materials and reagents are varied systematically, so this pair needn't be a known or workable etch. A star marks what is bound to the surface. Each gas is the one written molecule, though some would condense or form dimers, as those of Al and Ga do strongly. Plane-wave PAW DFT on slabs in the DFT code, with no zero-point terms. A learned potential proposed the structures, r²SCAN+rVV10 converged them, and any other method is a single point on those. This sort missed our check against the temperatures at which chlorosilanes begin to exchange Cl for F on fluoride powders, which tests only an order. Over 14 cases, the path's highest point over the free reagent in r²SCAN+rVV10 put 16 of 22 like pairs (73%) in the measured order, where the mark was 75% and chance gives 50%. No other reagent or sort of surface was tested. Si(CH₃)₄, which doesn't react, lay above SiCl₄ on 5 of the 5 fluorides that have both values, where the mark was 5 of 6. No single step's measured barrier was found. RPBE has no dispersion term, so can put a state that dispersion binds, as it does a large adsorbed molecule, far too high. The methods' agreement is therefore also counted without it. A search with twice the effort and another seed led DFT to a highest saddle or a product over 0.1 eV lower in 8 of 28 repeated cases (by up to 1.19 eV), and to another sort of outcome in 3. On bare oxides alone, it found a lower one in 4 of 7. "], "members": [{"member": "CF₃COO", "note": "Cl* + CF₃COOH → CF₃COO* + HCl. H goes to a bridging Cl of the same Co atom. In r²SCAN+rVV10 this path's own products lie 0.3 eV above the saddle. HSE06-D3(BJ) is less sure here. Its own record lists a doubt.", "r²SCAN+rVV10": -0.02, "HSE06-D3(BJ)": 0.19, "rev-vdW-DF2": 0.13, "RPBE": 0.9, "ωB97M-V": 0.08}, {"member": "HCOO", "note": "Cl* + HCOOH → HCOO* + HCl. H goes to a bridging Cl of the same Co atom. In r²SCAN+rVV10 this path's own products lie 0.3 eV above the saddle. HSE06-D3(BJ) is less sure here. Its own record lists a doubt.", "r²SCAN+rVV10": 0.04, "HSE06-D3(BJ)": 0.25, "rev-vdW-DF2": 0.19, "RPBE": 0.91, "ωB97M-V": 0.13}, {"member": "Me₂amd", "note": "Cl* + H(Me₂amd) → Me₂amd* + HCl. Me₂amd is N,N'-dimethylacetamidinate. H goes to a bridging Cl of the same Co atom. In r²SCAN+rVV10 this path's own products lie 0.6 eV above the saddle. In r²SCAN+rVV10 another proposed path, which wasn't followed, has a saddle 1.1 eV lower. Its path's highest saddle is another motion's."}, {"member": "acac", "note": "Cl* + Hacac → acac* + HCl. acac is acetylacetonate. H goes to a bridging Cl of the same Co atom. In r²SCAN+rVV10 this path's own products lie 0.4 eV above the saddle. Its path's highest saddle is another motion's."}], "agreement": {"margin": 0.03, "all methods but RPBE": {"on_each_member's_sign": {"agree": 1, "disagree": 0, "too_close_to_tell": 1}, "on_each_pair's_order": {"agree": 1, "disagree": 0}}, "all methods": {"on_each_member's_sign": {"agree": 1, "disagree": 0, "too_close_to_tell": 1}, "on_each_pair's_order": {"agree": 0, "disagree": 0, "too_close_to_tell": 1}}, "HSE06-D3(BJ) against r²SCAN+rVV10": {"on_each_member's_sign": {"agree": 1, "disagree": 0, "too_close_to_tell": 1}, "on_each_pair's_order": {"agree": 1, "disagree": 0}, "mean_difference": 0.21, "mean_absolute_difference_as_percent_of_the_mean_size": null, "mean_absolute_difference_in_changes_between_members_as_percent_of_their_mean_size": 0.0}, "rev-vdW-DF2 against r²SCAN+rVV10": {"on_each_member's_sign": {"agree": 1, "disagree": 0, "too_close_to_tell": 1}, "on_each_pair's_order": {"agree": 1, "disagree": 0}, "mean_difference": 0.15, "mean_absolute_difference_as_percent_of_the_mean_size": null, "mean_absolute_difference_in_changes_between_members_as_percent_of_their_mean_size": 0.0}, "ωB97M-V against r²SCAN+rVV10": {"on_each_member's_sign": {"agree": 1, "disagree": 0, "too_close_to_tell": 1}, "on_each_pair's_order": {"agree": 1, "disagree": 0}, "mean_difference": 0.095, "mean_absolute_difference_as_percent_of_the_mean_size": null, "mean_absolute_difference_in_changes_between_members_as_percent_of_their_mean_size": 16.7}, "RPBE against r²SCAN+rVV10": {"on_each_member's_sign": {"agree": 1, "disagree": 0, "too_close_to_tell": 1}, "on_each_pair's_order": {"agree": 0, "disagree": 0, "too_close_to_tell": 1}, "mean_difference": 0.895, "mean_absolute_difference_as_percent_of_the_mean_size": null, "mean_absolute_difference_in_changes_between_members_as_percent_of_their_mean_size": 83.3}}}, {"quantity": "the adsorption energy, in eV", "methods_and_checks": ["A model of a step in thermal atomic layer etching. Materials and reagents are varied systematically, so this pair needn't be a known or workable etch. A star marks what is bound to the surface. Each gas is the one written molecule, though some would condense or form dimers, as those of Al and Ga do strongly. Plane-wave PAW DFT on slabs in the DFT code, with no zero-point terms. A learned potential proposed the structures, r²SCAN+rVV10 converged them, and any other method is a single point on those. This sort missed our check against the temperatures at which chlorosilanes begin to exchange Cl for F on fluoride powders, which tests only an order. Over 14 cases, the path's highest point over the free reagent in r²SCAN+rVV10 put 16 of 22 like pairs (73%) in the measured order, where the mark was 75% and chance gives 50%. No other reagent or sort of surface was tested. Si(CH₃)₄, which doesn't react, lay above SiCl₄ on 5 of the 5 fluorides that have both values, where the mark was 5 of 6. No single step's measured barrier was found. RPBE has no dispersion term, so can put a state that dispersion binds, as it does a large adsorbed molecule, far too high. The methods' agreement is therefore also counted without it. A search with twice the effort and another seed led DFT to a highest saddle or a product over 0.1 eV lower in 8 of 28 repeated cases (by up to 1.19 eV), and to another sort of outcome in 3. On bare oxides alone, it found a lower one in 4 of 7. "], "members": [{"member": "CF₃COO", "note": "Cl* + CF₃COOH → CF₃COO* + HCl. HSE06-D3(BJ) is less sure here. Its own record lists a doubt.", "r²SCAN+rVV10": -0.87, "HSE06-D3(BJ)": -0.78, "rev-vdW-DF2": -0.71, "RPBE": -0.16, "ωB97M-V": -0.85}, {"member": "HCOO", "note": "Cl* + HCOOH → HCOO* + HCl. HSE06-D3(BJ) is less sure here. Its own record lists a doubt.", "r²SCAN+rVV10": -0.92, "HSE06-D3(BJ)": -0.82, "rev-vdW-DF2": -0.75, "RPBE": -0.23, "ωB97M-V": -0.89}, {"member": "Me₂amd", "note": "Cl* + H(Me₂amd) → Me₂amd* + HCl. Me₂amd is N,N'-dimethylacetamidinate. HSE06-D3(BJ) is less sure here. Its own record lists a doubt.", "r²SCAN+rVV10": -1.5, "HSE06-D3(BJ)": -1.42, "rev-vdW-DF2": -1.44, "RPBE": -0.46}, {"member": "acac", "note": "Cl* + Hacac → acac* + HCl. acac is acetylacetonate. HSE06-D3(BJ) is less sure here. Its own record lists a doubt.", "r²SCAN+rVV10": -1.05, "HSE06-D3(BJ)": -0.94, "rev-vdW-DF2": -0.82, "RPBE": 0.12}], "agreement": {"margin": 0.03, "all methods but RPBE": {"on_each_member's_sign": {"agree": 4, "disagree": 0}, "on_each_pair's_order": {"agree": 6, "disagree": 0}}, "all methods": {"on_each_member's_sign": {"agree": 3, "disagree": 1}, "on_each_pair's_order": {"agree": 4, "disagree": 2}}, "HSE06-D3(BJ) against r²SCAN+rVV10": {"on_each_member's_sign": {"agree": 4, "disagree": 0}, "on_each_pair's_order": {"agree": 6, "disagree": 0}, "mean_difference": 0.095, "mean_absolute_difference_as_percent_of_the_mean_size": 8.8, "mean_absolute_difference_in_changes_between_members_as_percent_of_their_mean_size": 5.0}, "rev-vdW-DF2 against r²SCAN+rVV10": {"on_each_member's_sign": {"agree": 4, "disagree": 0}, "on_each_pair's_order": {"agree": 6, "disagree": 0}, "mean_difference": 0.155, "mean_absolute_difference_as_percent_of_the_mean_size": 14.3, "mean_absolute_difference_in_changes_between_members_as_percent_of_their_mean_size": 25.7}, "ωB97M-V against r²SCAN+rVV10": {"on_each_member's_sign": {"agree": 2, "disagree": 0}, "on_each_pair's_order": {"agree": 1, "disagree": 0}, "mean_difference": 0.025, "mean_absolute_difference_as_percent_of_the_mean_size": 2.8, "mean_absolute_difference_in_changes_between_members_as_percent_of_their_mean_size": 20.0}, "RPBE against r²SCAN+rVV10": {"on_each_member's_sign": {"agree": 3, "disagree": 1}, "on_each_pair's_order": {"agree": 4, "disagree": 2}, "mean_difference": 0.902, "mean_absolute_difference_as_percent_of_the_mean_size": 83.2, "mean_absolute_difference_in_changes_between_members_as_percent_of_their_mean_size": 87.6}}}, {"quantity": "the reaction energy, in eV", "methods_and_checks": ["A model of a step in thermal atomic layer etching. Materials and reagents are varied systematically, so this pair needn't be a known or workable etch. A star marks what is bound to the surface. Each gas is the one written molecule, though some would condense or form dimers, as those of Al and Ga do strongly. Plane-wave PAW DFT on slabs in the DFT code, with no zero-point terms. A learned potential proposed the structures, r²SCAN+rVV10 converged them, and any other method is a single point on those. This sort missed our check against the temperatures at which chlorosilanes begin to exchange Cl for F on fluoride powders, which tests only an order. Over 14 cases, the path's highest point over the free reagent in r²SCAN+rVV10 put 16 of 22 like pairs (73%) in the measured order, where the mark was 75% and chance gives 50%. No other reagent or sort of surface was tested. Si(CH₃)₄, which doesn't react, lay above SiCl₄ on 5 of the 5 fluorides that have both values, where the mark was 5 of 6. No single step's measured barrier was found. RPBE has no dispersion term, so can put a state that dispersion binds, as it does a large adsorbed molecule, far too high. The methods' agreement is therefore also counted without it. A search with twice the effort and another seed led DFT to a highest saddle or a product over 0.1 eV lower in 8 of 28 repeated cases (by up to 1.19 eV), and to another sort of outcome in 3. On bare oxides alone, it found a lower one in 4 of 7. "], "members": [{"member": "CF₃COO", "note": "Cl* + CF₃COOH → CF₃COO* + HCl. The surface after is in the lowest form that was found with the ligand on that atom, and not the path's own. r²SCAN+rVV10 chose that product, and in RPBE the path's own is lower. Its own record lists a doubt.", "r²SCAN+rVV10": 0.13, "rev-vdW-DF2": 0.24, "RPBE": 0.86, "ωB97M-V": 0.19}, {"member": "HCOO", "note": "Cl* + HCOOH → HCOO* + HCl. The surface after is in the lowest form that was found with the ligand on that atom, and not the path's own. r²SCAN+rVV10 chose that product, and in RPBE the path's own is lower. Its own record lists a doubt.", "r²SCAN+rVV10": 0.15, "rev-vdW-DF2": 0.22, "RPBE": 0.54, "ωB97M-V": 0.18}, {"member": "Me₂amd", "note": "Cl* + H(Me₂amd) → Me₂amd* + HCl. Me₂amd is N,N'-dimethylacetamidinate. The surface after is in the lowest form that was found with the ligand on that atom, and not the path's own. In r²SCAN+rVV10 another spin of the surface lies within 0.3 eV, which the other methods didn't calculate and may prefer. Its own record lists a doubt.", "r²SCAN+rVV10": 0.17, "rev-vdW-DF2": 0.12, "RPBE": 0.75}, {"member": "acac", "note": "Cl* + Hacac → acac* + HCl. acac is acetylacetonate. The surface after is in the lowest form that was found with the ligand on that atom, and not the path's own. Its own record lists a doubt.", "r²SCAN+rVV10": 0.2, "rev-vdW-DF2": 0.27, "RPBE": 0.84}], "agreement": {"margin": 0.03, "all methods but RPBE": {"on_each_member's_sign": {"agree": 4, "disagree": 0}, "on_each_pair's_order": {"agree": 1, "disagree": 1, "too_close_to_tell": 4}}, "all methods": {"on_each_member's_sign": {"agree": 4, "disagree": 0}, "on_each_pair's_order": {"agree": 1, "disagree": 2, "too_close_to_tell": 3}}, "rev-vdW-DF2 against r²SCAN+rVV10": {"on_each_member's_sign": {"agree": 4, "disagree": 0}, "on_each_pair's_order": {"agree": 1, "disagree": 1, "too_close_to_tell": 4}, "mean_difference": 0.05, "mean_absolute_difference_as_percent_of_the_mean_size": 46.2, "mean_absolute_difference_in_changes_between_members_as_percent_of_their_mean_size": 208.7}, "ωB97M-V against r²SCAN+rVV10": {"on_each_member's_sign": {"agree": 2, "disagree": 0}, "on_each_pair's_order": {"agree": 0, "disagree": 0, "too_close_to_tell": 1}, "mean_difference": 0.045, "mean_absolute_difference_as_percent_of_the_mean_size": 32.1, "mean_absolute_difference_in_changes_between_members_as_percent_of_their_mean_size": null}, "RPBE against r²SCAN+rVV10": {"on_each_member's_sign": {"agree": 4, "disagree": 0}, "on_each_pair's_order": {"agree": 1, "disagree": 1, "too_close_to_tell": 4}, "mean_difference": 0.585, "mean_absolute_difference_as_percent_of_the_mean_size": 360.0, "mean_absolute_difference_in_changes_between_members_as_percent_of_their_mean_size": 469.6}}}]}